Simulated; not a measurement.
{"series": "on hydroxylated monoclinic HfO₂(-111), with 2.3 terminal OH and 2.3 bridging OH per nm²: first a precursor of Hf binds at O–H and loses NMe₂ as HNMe₂; and in this step O₃ enters a C–H bond of the grafted group's NMe₂", "what_changes": "the rest of the precursor", "about": "These values are gathered from the members' own records, and the series may have further members that aren't given here. A pair of members is compared in the methods that have both. The methods disagree on it if two put it in opposite orders, each by more than any stated margin, and it's otherwise too close to tell if one is within that margin. Signs are counted likewise. A percentage is null where the mean size is within the margin. Agreement between methods doesn't show that they're right.", "quantities": [{"quantity": "the adsorption energy, in eV", "methods_and_checks": ["Plane-wave PAW DFT on slabs in the DFT code, with no zero-point terms. A learned potential proposed the structures, r²SCAN+rVV10 converged them, and any other method is a single point on those. This sort of step hasn't been checked against measurements. Where 17 of our saddles' energies from the gas were set against experiments, mostly for small molecules on silicon and metals, r²SCAN+rVV10 was off by 0.38 eV on average (70% of their mean size), and too low in 16. On the same structures the error was 0.30 eV (55%) in rev-vdW-DF2, 0.28 eV (51%) in RPBE. RPBE has no dispersion term, so can put a state that dispersion binds, as it does a large adsorbed molecule, far too high. The methods' agreement is therefore also counted without it."], "members": [{"member": "Hf(NMe₂)₄", "note": "Its own record lists a doubt. In its adsorbed state the surface is already a radical, so the gas has begun to react.", "r²SCAN+rVV10": -1.76, "HSE06-D3(BJ)": -1.26, "rev-vdW-DF2": -1.37, "RPBE": -0.61}, {"member": "HfCp(NMe₂)₃", "note": "Its own record lists a doubt. In its adsorbed state the surface is already a radical, so the gas has begun to react. The program warned of one of its states in RPBE.", "r²SCAN+rVV10": -1.42, "HSE06-D3(BJ)": -1.1, "rev-vdW-DF2": -1.07, "RPBE": -0.59}], "agreement": {"margin": 0.03, "all methods but RPBE": {"on_each_member's_sign": {"agree": 2, "disagree": 0}, "on_each_pair's_order": {"agree": 1, "disagree": 0}}, "all methods": {"on_each_member's_sign": {"agree": 2, "disagree": 0}, "on_each_pair's_order": {"agree": 0, "disagree": 0, "too_close_to_tell": 1}}, "HSE06-D3(BJ) against r²SCAN+rVV10": {"on_each_member's_sign": {"agree": 2, "disagree": 0}, "on_each_pair's_order": {"agree": 1, "disagree": 0}, "mean_difference": 0.41, "mean_absolute_difference_as_percent_of_the_mean_size": 25.8, "mean_absolute_difference_in_changes_between_members_as_percent_of_their_mean_size": 52.9}, "rev-vdW-DF2 against r²SCAN+rVV10": {"on_each_member's_sign": {"agree": 2, "disagree": 0}, "on_each_pair's_order": {"agree": 1, "disagree": 0}, "mean_difference": 0.37, "mean_absolute_difference_as_percent_of_the_mean_size": 23.3, "mean_absolute_difference_in_changes_between_members_as_percent_of_their_mean_size": 11.8}, "RPBE against r²SCAN+rVV10": {"on_each_member's_sign": {"agree": 2, "disagree": 0}, "on_each_pair's_order": {"agree": 0, "disagree": 0, "too_close_to_tell": 1}, "mean_difference": 0.99, "mean_absolute_difference_as_percent_of_the_mean_size": 62.3, "mean_absolute_difference_in_changes_between_members_as_percent_of_their_mean_size": 94.1}}}, {"quantity": "the reaction energy, in eV", "methods_and_checks": ["Plane-wave PAW DFT on slabs in the DFT code, with no zero-point terms. A learned potential proposed the structures, r²SCAN+rVV10 converged them, and any other method is a single point on those. This sort of step hasn't been checked against measurements. Where 17 of our saddles' energies from the gas were set against experiments, mostly for small molecules on silicon and metals, r²SCAN+rVV10 was off by 0.38 eV on average (70% of their mean size), and too low in 16. On the same structures the error was 0.30 eV (55%) in rev-vdW-DF2, 0.28 eV (51%) in RPBE. RPBE has no dispersion term, so can put a state that dispersion binds, as it does a large adsorbed molecule, far too high. The methods' agreement is therefore also counted without it."], "members": [{"member": "Hf(NMe₂)₄", "note": "Its own record lists a doubt.", "r²SCAN+rVV10": -2.9, "HSE06-D3(BJ)": -2.79, "rev-vdW-DF2": -2.52, "RPBE": -1.59, "ωB97M-V": -3.08}, {"member": "HfCp(NMe₂)₃", "note": "Its own record lists a doubt. In RPBE another of its products lies lower.", "r²SCAN+rVV10": -2.58, "HSE06-D3(BJ)": -2.5, "rev-vdW-DF2": -2.18, "RPBE": -1.12}], "agreement": {"margin": 0.03, "all methods but RPBE": {"on_each_member's_sign": {"agree": 2, "disagree": 0}, "on_each_pair's_order": {"agree": 1, "disagree": 0}}, "all methods": {"on_each_member's_sign": {"agree": 2, "disagree": 0}, "on_each_pair's_order": {"agree": 1, "disagree": 0}}, "HSE06-D3(BJ) against r²SCAN+rVV10": {"on_each_member's_sign": {"agree": 2, "disagree": 0}, "on_each_pair's_order": {"agree": 1, "disagree": 0}, "mean_difference": 0.095, "mean_absolute_difference_as_percent_of_the_mean_size": 3.5, "mean_absolute_difference_in_changes_between_members_as_percent_of_their_mean_size": 9.4}, "rev-vdW-DF2 against r²SCAN+rVV10": {"on_each_member's_sign": {"agree": 2, "disagree": 0}, "on_each_pair's_order": {"agree": 1, "disagree": 0}, "mean_difference": 0.39, "mean_absolute_difference_as_percent_of_the_mean_size": 14.2, "mean_absolute_difference_in_changes_between_members_as_percent_of_their_mean_size": 6.3}, "RPBE against r²SCAN+rVV10": {"on_each_member's_sign": {"agree": 2, "disagree": 0}, "on_each_pair's_order": {"agree": 1, "disagree": 0}, "mean_difference": 1.38, "mean_absolute_difference_as_percent_of_the_mean_size": 50.5, "mean_absolute_difference_in_changes_between_members_as_percent_of_their_mean_size": 46.9}}}]}